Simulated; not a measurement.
{"formula": "Ag(NH3)2F·2NH3", "space_group": "Pnna", "property": "orbital make-up of the electronic states", "method": {"name": "r²SCAN+rVV10, with Löwdin's projections of the states", "program": "our DFT code", "known_error": "In our tests on 61 crystals, our DFT code and VASP agreed within 0.05 eV on a centre and 1 point on a share nine times in ten, but another choice of orbitals often changes a share by 10 to 60% of itself, and typically moves a centre by 0.1 eV, or by 0.3 for an early metal's d and 0.7 for a metal's p."}, "notes": ["Our DFT code projects the states on free atoms' orbitals, made orthogonal by Löwdin's method, and our own script averages over energy, so counts and shares are approximate.", "A shell's centre is the mean energy of the middle 80% of its filled states, over all its element's atoms, and its marks are the means around their 10% and 90% points. Its count includes its share of the bonds, so a formally empty shell has one too.", "What a shell has below the lowest energy that is counted, as in the 2s bands of N, O and F, is left out, so its count can be short.", "Energies are from the valence-band top, and states are counted down to −12 eV. A shell may have gaps between its marks, so its centre is a mean and needn't be a level. Weight in a distant band can pull a mark far out, and the centre too.", "The shares of the highest filled and the lowest empty state are means over any states that are degenerate with them. Those within 0.3 eV can differ, since a flatter band nearby can outweigh that state.", "The remaining notes are on the crystal's structure and ground state.", "r²SCAN+rVV10 puts Cu's and Ag's filled d levels too high, so such a compound's gap is typically 0.6 to 1.1 eV too narrow, and can close."], "caution": "Some of these results are doubtful; see the notes after them.", "values": {"filled_shells": {"Ag 4d": {"electrons_per_atom": 9.7, "centre_eV": -2.53, "lower_mark_eV": -4.2, "upper_mark_eV": -1.6}, "N 2p": {"electrons_per_atom": 4.4, "centre_eV": -5.15, "lower_mark_eV": -7.3, "upper_mark_eV": -1.4}, "H 1s": {"electrons_per_atom": 0.5, "centre_eV": -6.81, "lower_mark_eV": -7.5, "upper_mark_eV": -5.4}, "F 2p": {"electrons_per_atom": 5.7, "centre_eV": -2.83, "lower_mark_eV": -4.5, "upper_mark_eV": -2.3}}, "shares_within_0.3_eV_of_the_valence_band_top_percent": {"Ag 4d": 50, "N 2p": 29, "the rest": 21}, "shares_within_0.3_eV_of_the_conduction_band_bottom_percent": {"H 1s": 30, "N 2p": 8, "Ag 4d": 7, "the rest": 54}, "shares_of_the_highest_filled_state_percent": {"Ag 4d": 51, "N 2p": 28, "the rest": 20}, "shares_of_the_lowest_empty_state_percent": {"H 1s": 30, "Ag 4d": 9, "N 2p": 7, "the rest": 53}}, "structure": {"cell": {"a": 6.599, "b": 13.306, "c": 6.802}, "sites": [["Ag", "4a", 0, 0, 0], ["N", "8e", 0.0542, 0.1479, 0.0891], ["N", "8e", 0.1367, 0.6261, 0.0973], ["H", "8e", 0.0067, 0.661, 0.1414], ["H", "8e", 0.0724, 0.6829, 0.643], ["H", "8e", 0.1081, 0.1887, 0.9726], ["H", "8e", 0.103, 0.5526, 0.0741], ["H", "8e", 0.1627, 0.1468, 0.199], ["H", "8e", 0.1782, 0.6567, 0.9659], ["F", "4d", 0.7104, 0.25, 0.25]], "relaxed_in": "r²SCAN+rVV10", "starting_structure": "a calculated one from the Materials Project"}, "ground_state": {"method": "r²SCAN+rVV10", "program": "our DFT code", "energy_above_hull_meV_per_atom": 37, "magnetic_order": "none"}, "notes_on_the_results": {"notes": ["The rest of the states lies in shells that aren't named, such as most elements' outer s, or in no orbital, as between the atoms. At the conduction-band bottom it is so large that the named shells are a poor description. Most metals' empty p shells aren't projected on, so their neighbours' counts and shares take in part of that weight."]}, "run_times": {"this_property": ["Our DFT code, r²SCAN+rVV10 single point with density of states (72 atoms, 48 k-points, 360-point k-mesh for the density of states): 72 s on 16 vCPUs (AMD EPYC)."]}}